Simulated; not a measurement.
{"formula": "Ti3FeNi2", "space_group": "P4/mmm", "property": "magnetocrystalline anisotropy and orbital moments", "method": {"name": "r²SCAN with spin–orbit coupling, in the projected form, by second variation, summed by tetrahedra", "program": "dft", "known_error": "On 20 ferromagnetic metals in our tests, given their measured structures and orders, it had the measured easy direction for 16 and the anisotropy constant within a factor of two for 10, but another order can reverse its sign. r²SCAN has no unique form for spins that can tilt. On 60 random magnets with small cells, in the DFT code but with smearing, older PAW data and coarser k-meshes, the spin–orbit part in its multicollinear form, which we trust less, differed from the projected form's by a median of 21%, and had the other sign for 6. In the projected form, second variation came within 10% of self-consistent runs for 56 of the 58 of those that had both."}, "notes": ["The anisotropy is for 0 K, and includes the dipolar energy. We haven't tested the orbital moments against measurements.", "An element's sites are numbered as they come in the structure.", "The remaining notes are on the crystal's structure and ground state.", "r²SCAN puts the magnetic metals Cr, Fe and Co too low in energy beside many of their compounds, so one that has been made can seem unstable, most of all where that element is among its competing phases.", "r²SCAN can give a metal moments that are too large, or that the real one lacks, and can choose the wrong order."], "caution": "Some of these results are doubtful; see the notes after them.", "values": {"anisotropy_constant_MJ_per_m3": -0.059, "anisotropy_energy_meV_per_magnetic_atom": -0.029, "easy_plane_at_right_angles_to": "c", "direction_is_clear_of_the_k_point_error": true, "spin_magnetisation_T": 0.12, "orbital_moments_μB": {"spins along c": {"Ti1": -0.007, "Ti2": -0.007, "Fe": 0.02, "Ni": 0.009}, "spins along a": {"Ti1": -0.004, "Ti2": -0.006, "Fe": 0.02, "Ni": 0.003}}}, "structure": {"cell": {"a": 2.944, "c": 9.217}, "sites": [["Ti", "1a", 0, 0, 0], ["Ti", "2g", 0, 0, 0.3396], ["Fe", "1d", 0.5, 0.5, 0.5], ["Ni", "2h", 0.5, 0.5, 0.1817]], "relaxed_in": "r²SCAN", "starting_structure": "a calculated one from the Alexandria database"}, "ground_state": {"method": "r²SCAN", "program": "dft", "energy_above_hull_meV_per_atom": 39, "magnetic_order": "ferrimagnetic"}, "notes_on_the_results": {"notes": ["Spin–orbit coupling is added to the collinear state by second variation. In r²SCAN the spin moments within atomic spheres are Ti1 0.58, Ti2 0.38, Fe −1.37, Ni 0.13 μB. The magnetic atoms are taken to be those of Fe.", "The spins lie in the plane at right angles to c. Along c they cost 0.0293 meV per magnetic atom more, so K = −0.059 MJ/m³, to within about 0.009 from the k-points and how they are summed.", "In meV per magnetic atom, the energy along a less that along c is made of −0.0096 from spin–orbit coupling in second variation with smearing, +0.0015 from removing the smearing and −0.0212 from the dipolar fields between the atoms (without a sample's shape). Half the change in each element's spin–orbit energy is Ti +0.0185, Fe −0.0267, Ni −0.0012. That splits what two elements cause together equally between them, and would add up to the first part if second order were exact.", "Orbital moments are means over a site's atoms, projected on orthogonalised (Löwdin) atomic orbitals, in second variation, and positive where parallel to the atom's spin.", "The anisotropy field 2|K|/M would be 1.28 T, but no field, magnetic hardness or energy product is given as a value where μ₀M is under 0.2 T.", "The elements' parts nearly cancel, so second variation may be far off a self-consistent result.", "The dipolar part is summed over the spin density of the run without spin–orbit coupling. It leaves out each atom's field on itself, taking an atom to be all the points that lie nearest to it. With touching spheres as the atoms, it would be −0.0211 meV per magnetic atom, in place of −0.0212.", "In its projected form, r²SCAN sees the spin density only along the direction that is being tested, so a tilt of the spins away from that direction has no exchange field.", "The finest k-mesh has 3,888 points. The directions' energies are summed on it by tetrahedra, which have no smearing but converge more slowly with the k-mesh. The density, the spin and orbital moments and the elements' shares have a Gaussian smearing of 0.1 eV. The PAW data and the cutoff, of 561 eV, are the defaults of the DFT code."]}, "run_times": {"this_property": ["r²SCAN single point (6 atoms, 486 k-points, spin-polarised): 13 s on 4 vCPUs (Intel Xeon).", "NumPy and SciPy, dipolar sum over the spin density: 2 s on 4 vCPUs (Intel Xeon).", "r²SCAN single point with force-theorem magnetic anisotropy, continued from the converged state (6 atoms, 486 k-points, 3,888-point k-mesh for the non-self-consistent bands, spin-polarised): 94 s on 4 vCPUs (Intel Xeon).", "Together these used 7.3 vCPU-minutes."]}}